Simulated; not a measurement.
{"formula": "Na2Ca3PuO6", "space_group": "C2/m", "property": "magnetic ground state among collinear orders", "method": {"name": "r²SCAN+U (U = 1 eV on Pu)", "program": "dft", "known_error": "Our tests don't give its error for the magnetic order of a compound of Np or Pu, and it can choose the wrong order, or give one to a crystal that really has none."}, "notes": ["The moments are spins alone, and a site's is that within a sphere whose radius is about 0.4 of its atom's shortest bond.", "The values with spin–orbit coupling rest on a further run, with no atom moved and the spins started along c. All the others leave it out. A small change in an actinide's spin doesn't show that the coupling matters little.", "The moments on plutonium are the spins alone, without the orbital moment, which opposes the spin and is usually as large or larger. The real moments on plutonium, and their order, may be quite different, or they may vanish."], "caution": "Some of these results are doubtful; see the notes after them.", "values": {"magnetic_order": "antiferromagnetic", "kind_of_order_is_decided_in_this_method": false, "net_moment_μB_per_formula_unit": 0.0, "site_moments_μB": {"Pu": [3.58, -3.58]}, "with_spin_orbit": {"sizes_of_spin_moments_μB": {"Pu": 3.41}}, "without_it_on_the_same_k_points": {"sizes_of_spin_moments_μB": {"Pu": 3.58}}, "list_of_orders": [{"order": "the ground state's order (spins opposed in 3/4 of the Pu–Pu pairs at 5.86 Å and all at 6.77 Å)", "energy_meV_per_magnetic_atom": -0.4}, {"order": "spins opposed in 3/4 of the Pu–Pu pairs at 5.86 Å and none at 6.77 Å", "energy_meV_per_magnetic_atom": -0.3}, {"order": "spins opposed in 1/4 of the Pu–Pu pairs at 5.86 Å and all at 6.77 Å", "energy_meV_per_magnetic_atom": -0.1}, {"order": "parallel spins", "energy_meV_per_magnetic_atom": 0}]}, "structure": {"cell": {"a": 5.87, "b": 10.126, "c": 5.858, "beta": 109.44}, "sites": [["Na", "4g", 0, 0.1657, 0], ["Ca", "2c", 0, 0, 0.5], ["Ca", "4h", 0, 0.3272, 0.5], ["Pu", "2b", 0, 0.5, 0], ["O", "4i", 0.2797, 0, 0.249], ["O", "8j", 0.2393, 0.346, 0.2554]], "relaxed_in": "r²SCAN+U (U = 1 eV on Pu)", "starting_structure": "a calculated one from the Alexandria database"}, "ground_state": {"method": "r²SCAN+U", "program": "dft", "energy_above_hull_meV_per_atom": 0}, "notes_on_the_results": {"notes": ["By their coarse meshes of k-points, the list's energies can be several meV off.", "The lowest orders that were compared lie within 1 meV per magnetic atom of each other, so in this method the crystal would order only below about 10 K, if at all, unless other pairs of spins couple more strongly.", "The magnetic order is undecided, since the lowest states are too close to rank with confidence. One of them has a net moment of 4.0 μB per formula unit, and the values are for another. Spins are opposed in 3/4 of the Pu–Pu pairs at 5.86 Å and in all at 6.77 Å.", "This is the lowest state found from six collinear starts. The list's distances and energies, per Pu, are from rougher runs with fewer k-points, on the structure relaxed from parallel spins. With the full k-points, and relaxed only where that promised a gain, this state lies 0.4 meV per Pu below parallel spins. Relaxing this order promised next to no gain, so its structure is the one to which the parallel start relaxed. The gap depends on the order: in r²SCAN+U and on the same k-points, another state, with a net moment of 4.0 μB per formula unit, has a gap that is 0.14 eV narrower. In the rougher runs, an opposed order at −0.1 meV per Pu has a gap in r²SCAN+U that is 0.23 eV wider than parallel spins'. The list leaves out further states, from 0.0 up.", "The electrons with a U may settle in several states, and this is the lowest that a search found in this cell."]}}